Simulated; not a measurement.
{"formula": "RhIn", "space_group": "Pm-3m", "property": "relaxed structure and formation energy", "method": {"name": "r²SCAN", "program": "dft", "known_error": "On alloys and other crystals with few anions or none in our tests, it missed measured formation enthalpies by 0.05 eV per atom and volumes by 1.5% on average."}, "notes": ["A learned potential took the relaxation's first steps, and DFT finished it. No distortion of lower symmetry was looked for, except any that an order of spins or orbitals brings, so the crystal may be unstable against one.", "The hull is built from a list of measured and predicted phases of these elements, in the same method. Most of those were relaxed by a learned potential and then loosely by DFT, which in a few left the potential's cell as it was.", "In our tests the cohesive energies of 22 transition metals missed by 0.4 eV per atom on average, and a compound carries its elements' errors in proportion.", "The states at the Fermi level are averaged over about 0.1 eV.", "The formation energy is relative to fcc Rh and tetragonal In.", "Our list of phases has no other structure of this formula, so none was compared."], "caution": "Some of these results are doubtful; see the notes after them.", "values": {"formation_energy_eV_per_atom": -0.515, "energy_above_hull_meV_per_atom": 0, "cohesive_energy_eV_per_atom": 4.44, "band_gap_eV": 0.0, "states_at_fermi_level_per_eV_per_atom": 0.64, "unenhanced_sommerfeld_coefficient_mJ_per_K2_per_mol_of_atoms": 1.52, "density_g_per_cm3": 10.99, "volume_Å3_per_atom": 16.45, "magnetic_order": "none", "dimensions_of_bonding": 3, "is_polar": false, "nearest_neighbours_Å": {"Rh–In": 2.77}, "neighbours": {"Rh": "8 In at 2.77 Å and 6 Rh at 3.20 Å", "In": "8 Rh at 2.77 Å and 6 In at 3.20 Å"}, "lowest_mixture_of_other_formulas": [{"formula": "Rh5In6", "space_group": "P-3m1", "share_of_atoms": 0.917, "formation_energy_eV_per_atom": -0.512, "structure_is_from": "our own calculations"}, {"formula": "Rh", "share_of_atoms": 0.083}], "energy_above_that_mixture_meV_per_atom": -46}, "measured": ["Measured at an unlisted temperature: a = 3.196 Å (Naturwissenschaften 44, 229, 1957; COD 1539275). The relaxed volume is 0.8% larger.", "Measured: volume 16.32 Å³/atom (diffraction)."], "structure": {"cell": {"a": 3.204}, "sites": [["Rh", "1a", 0, 0, 0], ["In", "1b", 0.5, 0.5, 0.5]], "relaxed_in": "r²SCAN", "before_relaxation": {"source": "a measured one from the Crystallography Open Database", "space_group": "Pm-3m", "cell": {"a": 3.196}, "sites": [["Rh", "1a", 0, 0, 0], ["In", "1b", 0.5, 0.5, 0.5]]}}, "notes_on_the_results": {"notes": ["In a separate calculation of its elastic constants at 0 K, a strain lowered the structure's energy, so it came out mechanically unstable. These values are for it undistorted.", "The relaxed crystal is itself among the listed phases, one from the Materials Project, and the Materials Project or the COD lists a sample in its space group.", "No lower state came from starting with parallel spins."]}, "run_times": {"relaxation_and_ground_state": ["r²SCAN single point, 4 runs (2 atoms): from 2 s (256 k-points, spin-polarised) to 7 s (13×13×13 k-mesh, spin-polarised, light settings) on 4 vCPUs, summing to 15 s.", "r²SCAN relaxation, 3 runs (2 atoms, 4 steps): from 11 s (6,912 k-points) to 33 s (2,916 k-points, spin-polarised) on 4 vCPUs (AMD EPYC), summing to 69 s.", "r²SCAN single point with band energies (2 atoms, 1,372 k-points, bands at 231 k-points): 3 s on 4 vCPUs (AMD EPYC).", "Together these used 5.8 vCPU-minutes."]}}